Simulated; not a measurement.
{"formula": "Rb6Sn2S7", "space_group": "P2_12_12_1", "property": "electric field gradients and quadrupole couplings", "method": {"name": "r²SCAN+rVV10", "program": "dft", "known_error": "In our tests on 74 crystals, 83 quadrupole couplings of various elements lay typically 10% from the measured ones, and within 25% four times in five, though small ones can be far off."}, "notes": ["The gradients are for atoms at rest. Vzz is the tensor's principal value of largest size. A coupling is the size of eQVzz/h, for the isotope's tabulated quadrupole moment Q (Stone, IAEA, INDC(NDS)-0833, 2021). A site's number counts its element's sites in the structure's order.", "Spin–orbit coupling is left out, which can move the gradients at and beside Sn. In our tests it moved some heavy elements' by next to nothing, and Bi's in Bi₂Se₃ by over half.", "The remaining notes are on the crystal's structure and ground state.", "The gap in r²SCAN+rVV10 is typically 20 to 30% too narrow, by our tests."], "caution": "Some of these results are doubtful; see the notes after them.", "structure": {"cell": {"a": 9.849, "b": 13.446, "c": 14.83}, "sites": [["Rb", "4a", 0.0277, 0.1656, 0.1898], ["Rb", "4a", 0.0674, 0.8169, 0.8817], ["Rb", "4a", 0.1414, 0.656, 0.6432], ["Rb", "4a", 0.154, 0.568, 0.0868], ["Rb", "4a", 0.2251, 0.8701, 0.4315], ["Rb", "4a", 0.245, 0.1177, 0.6202], ["Sn", "4a", 0.0754, 0.3924, 0.862], ["Sn", "4a", 0.1194, 0.3966, 0.3801], ["S", "4a", 0.0223, 0.5053, 0.4897], ["S", "4a", 0.021, 0.417, 0.2366], ["S", "4a", 0.0937, 0.3245, 0.0083], ["S", "4a", 0.107, 0.229, 0.433], ["S", "4a", 0.1317, 0.5729, 0.8621], ["S", "4a", 0.1569, 0.8993, 0.6801], ["S", "4a", 0.2034, 0.2992, 0.7565]], "relaxed_in": "r²SCAN+rVV10", "starting_structure": "a calculated one from the Materials Project"}, "values": {"sites": {"Rb1": {"Vzz_1e21_V_per_m2": 2.96, "asymmetry": 0.97, "isotope": "87Rb", "quadrupole_coupling_size_MHz": 9.54, "highest_NQR_line_MHz": 5.47}, "Rb2": {"Vzz_1e21_V_per_m2": 2.74, "asymmetry": 0.55, "Vzz_axis": "at 45° to its shortest bond (to S)", "isotope": "87Rb", "quadrupole_coupling_size_MHz": 8.85, "highest_NQR_line_MHz": 4.64}, "Rb3": {"Vzz_1e21_V_per_m2": 3.24, "asymmetry": 0.79, "Vzz_axis": "at 76° to its shortest bond (to S)", "isotope": "87Rb", "quadrupole_coupling_size_MHz": 10.5, "highest_NQR_line_MHz": 5.74}, "Rb4": {"Vzz_1e21_V_per_m2": -3.08, "asymmetry": 0.73, "Vzz_axis": "at 57° to its shortest bond (to S)", "isotope": "87Rb", "quadrupole_coupling_size_MHz": 9.94, "highest_NQR_line_MHz": 5.39}, "Rb5": {"Vzz_1e21_V_per_m2": 2.92, "asymmetry": 0.91, "Vzz_axis": "at 63° to its shortest bond (to S)", "isotope": "87Rb", "quadrupole_coupling_size_MHz": 9.44, "highest_NQR_line_MHz": 5.32}, "Rb6": {"Vzz_1e21_V_per_m2": -3.15, "asymmetry": 0.59, "Vzz_axis": "at 30° to its shortest bond (to S)", "isotope": "87Rb", "quadrupole_coupling_size_MHz": 10.2, "highest_NQR_line_MHz": 5.38}, "Sn1": {"Vzz_1e21_V_per_m2": 12.0, "asymmetry": 0.12}, "Sn2": {"Vzz_1e21_V_per_m2": 11.5, "asymmetry": 0.45}, "S1": {"Vzz_1e21_V_per_m2": 14.8, "asymmetry": 0.13, "isotope": "33S", "quadrupole_coupling_size_MHz": 24.8, "highest_NQR_line_MHz": 12.4}, "S2": {"Vzz_1e21_V_per_m2": 15.3, "asymmetry": 0.04, "isotope": "33S", "quadrupole_coupling_size_MHz": 25.6, "highest_NQR_line_MHz": 12.8}, "S3": {"Vzz_1e21_V_per_m2": 14.7, "asymmetry": 0.12, "isotope": "33S", "quadrupole_coupling_size_MHz": 24.7, "highest_NQR_line_MHz": 12.4}, "S4": {"Vzz_1e21_V_per_m2": 14.2, "asymmetry": 0.11, "isotope": "33S", "quadrupole_coupling_size_MHz": 23.9, "highest_NQR_line_MHz": 12.0}, "S5": {"Vzz_1e21_V_per_m2": -12.3, "asymmetry": 0.72, "isotope": "33S", "quadrupole_coupling_size_MHz": 20.7, "highest_NQR_line_MHz": 11.2}, "S6": {"Vzz_1e21_V_per_m2": 13.9, "asymmetry": 0.05, "isotope": "33S", "quadrupole_coupling_size_MHz": 23.4, "highest_NQR_line_MHz": 11.7}, "S7": {"Vzz_1e21_V_per_m2": 14.0, "asymmetry": 0.15, "isotope": "33S", "quadrupole_coupling_size_MHz": 23.5, "highest_NQR_line_MHz": 11.8}}}, "ground_state": {"method": "r²SCAN+rVV10", "program": "dft", "energy_above_hull_meV_per_atom": 0, "magnetic_order": "none"}, "notes_on_the_results": {"notes": ["Where the asymmetry is near 1, Vzz's sign and axis say little."]}, "run_times": {"this_property": ["r²SCAN+rVV10 single point with electric field gradients (60 atoms, 24 k-points): 1.8 min on 16 vCPUs (Intel Xeon)."]}}